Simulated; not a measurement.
{"formula": "HfTiMoO6", "space_group": "P4_2nm", "property": "lattice thermal conductivity", "of": {"temperature_K": 300}, "method": {"name": "harmonic phonons by finite displacements in r²SCAN+U", "program": "Our DFT code for the forces and phonopy 4.13 for the interpolation, with our own scripts for the force constants and sums", "known_error": "In our tests of r²SCAN, 11 of 136 crystals with a measured structure had an imaginary mode, and in 7 crystals whose lowest mode was at 20i to 73i cm⁻¹, VASP's lay within 9 cm⁻¹ of it."}, "notes": ["Its magnetic state has less symmetry than its space group, as has any distortion that comes with it, which can split modes, and where it makes two kinds of one named point, the softer is listed.", "The values leave out spin–orbit coupling.", "The remaining notes are on the crystal's structure and ground state.", "The gap in r²SCAN+U may be too narrow, but a U on Mo or W can also open a gap in a crystal that is really a metal.", "r²SCAN+U can choose the wrong magnetic order, or give one to a crystal that really has none."], "caution": "Some of these results are doubtful; see the notes after them.", "values": {"conductivity_W_per_m_K": null}, "structure": {"cell": {"a": 4.709, "c": 9.355}, "sites": [["Hf", "2a", 0, 0, 0], ["Ti", "2a", 0, 0, 0.3373], ["Mo", "2a", 0, 0, 0.6691], ["O", "4c", 0.1905, 0.1905, 0.4957], ["O", "4c", 0.1978, 0.1978, 0.1741], ["O", "4c", 0.2056, 0.2056, 0.8325]], "relaxed_in": "r²SCAN+U (U = 1.4 eV on Ti and 2.7 eV on Mo)", "starting_structure": "a calculated one from the Alexandria database"}, "ground_state": {"method": "r²SCAN+U", "program": "our DFT code", "energy_above_hull_meV_per_atom": 57, "magnetic_order": "antiferromagnetic"}, "notes_on_the_results": {"notes": ["No conductivity was calculated, since the Boltzmann equation needs every phonon to be real.", "There are imaginary modes at 8 of the 8 wavevectors that were calculated. The lowest calculated mode is 1254i cm⁻¹ at Γ. It has 89% of its kinetic energy on O and 10% on Ti. O moves furthest. So the crystal, as calculated, would distort at 0 K. But the noise in the force constants is put at 1.54 eV/Å², far above the usual. With a Hubbard U that can mean that the slightest shifts rearrange the electrons, so that the forces aren't proportional to them. The size of that frequency then means little.", "With a Hubbard U, so large an imaginary mode, beside unusually noisy force constants, probably means that the electrons' calculated state is itself unstable, or nearly so, to an order of charges or orbitals that its cell or symmetry leaves out. It then doesn't show that the real crystal distorts. So none of its frequencies counts as a value."]}, "run_times": {"this_property": ["Our DFT code, r²SCAN+U single point, 245 runs (spin-polarised): from 77 s (36 atoms, 64 k-points) to 14 min (72 atoms, 32 k-points) on 16 vCPUs, summing to 24 h.", "Our DFT code, PBEsol+U single point, 4 runs (36 atoms, 24 k-points, spin-polarised): 43 to 64 s each on 4 vCPUs (Intel Xeon), summing to 3.5 min.", "Our DFT code, PBEsol+U single point (36 atoms, 90 k-points, spin-polarised): 33 s on 16 vCPUs (AMD EPYC).", "Our DFT code, PBEsol+U search for the lowest filling of the orbitals (36 atoms, 12 k-points, spin-polarised, light settings): 3.8 min on 16 vCPUs (Intel Xeon).", "Our DFT code, PBEsol+U search for the lowest filling of the orbitals (36 atoms, 6 k-points, spin-polarised, light settings): 2.7 min on 4 vCPUs (Intel Xeon).", "Our DFT code, PBEsol+U relaxation, 2 runs (36 atoms, 24 k-points, spin-polarised): 24 s (3 steps) and 76 s (13 steps) on 16 vCPUs (Intel Xeon).", "Our DFT code, PBEsol+U single point with band energies, 2 runs (36 atoms, 90 k-points, spin-polarised): 41 s (bands at 36 k-points) and 2.1 min (bands at 67 k-points) on 16 vCPUs.", "Our DFT code, PBEsol+U DFPT permittivity and Born charges with their ground state (36 atoms, 60 k-points, further k-points of its own for the field's response, spin-polarised): 8.7 min on 16 vCPUs (Intel Xeon).", "phonopy, phonon spectrum and thermal properties from given force constants (18 atoms): 5 s on 4 vCPUs (AMD EPYC).", "phonopy, phonon density of states from given force constants (18 atoms): 2 s on 4 vCPUs (AMD EPYC).", "Together these used 389 vCPU-hours."]}}